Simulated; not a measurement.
{"formula": "Tl2Cu(SO4)2·6H2O", "space_group": "P2_1/c", "property": "band gap", "method": {"name": "HSE06, without phonons or spin–orbit coupling, but for the values that name the coupling", "program": "dft", "known_error": "In our tests on nine magnetic oxides of copper, HSE06's gap was always wider than the measured one, by 1.4 eV on average."}, "notes": ["The least direct gap is taken within one spin.", "HSE06's band edges were sought on its k-mesh, at points where the ground state's bands lie at or near their edges, and where its own levels pointed to a narrower gap. So a place that symmetry doesn't fix is usually taken from those bands, and is only rough.", "Excitations within a partly filled d shell can absorb light far below this gap.", "That is with the moments along c, and is only an estimate, since a magnet's band edges may be other states in the two methods.", "Coordinates of k are in the reciprocal axes of the conventional cell.", "The remaining notes are on the crystal's structure and ground state.", "r²SCAN can choose the wrong magnetic order, or give one to a crystal that really has none."], "caution": "The crystal's structure or ground state is in some doubt; see the notes after the results.", "structure": {"cell": {"a": 6.195, "b": 12.273, "c": 9.219, "beta": 105.22}, "sites": [["Tl", "4e", 0.3468, 0.1473, 0.6224], ["Cu", "2a", 0, 0, 0], ["H", "4e", 0.001, 0.6935, 0.672], ["H", "4e", 0.0749, 0.6026, 0.793], ["H", "4e", 0.0839, 0.122, 0.2324], ["H", "4e", 0.3102, 0.6411, 0.5334], ["H", "4e", 0.3151, 0.09, 0.1975], ["H", "4e", 0.3277, 0.5599, 0.4046], ["S", "4e", 0.2711, 0.6356, 0.1098], ["O", "4e", 0.0323, 0.1189, 0.8035], ["O", "4e", 0.0513, 0.6666, 0.1346], ["O", "4e", 0.1574, 0.1095, 0.1514], ["O", "4e", 0.2389, 0.569, 0.9724], ["O", "4e", 0.2882, 0.5642, 0.5014], ["O", "4e", 0.3993, 0.5693, 0.2401], ["O", "4e", 0.4015, 0.735, 0.0988]], "relaxed_in": "r²SCAN", "starting_structure": "a measured one from the Crystallography Open Database"}, "values": {"band_gap_eV": 4.33, "gap_type": "indirect, but nearly direct", "valence_top_at": "near k = (0.17, 0, 0.33)", "conduction_bottom_at": "Γ", "least_direct_gap_eV": 4.34, "least_direct_gap_at": "near k = (0.17, 0, 0.33)", "band_gap_with_spin_orbit_eV": 4.33, "sizes_of_the_largest_moments_within_atomic_spheres_μB": {"Cu": 0.8}}, "ground_state": {"method": "r²SCAN", "program": "dft", "energy_above_hull_meV_per_atom": 0, "band_gap_eV": 1.55, "band_gap_with_spin_orbit_eV": 1.55, "magnetic_order": "ferromagnetic", "kind_of_order_is_decided_in_this_method": false}, "notes_on_the_results": {"notes": ["Both edges belong to the minority spin.", "Spin–orbit coupling doesn't change the gap in r²SCAN on this structure, and so is taken not to change HSE06's.", "The remaining notes are on the crystal's structure and ground state.", "The magnetic order is undecided, since the lowest states are too close to rank with confidence."]}, "run_times": {"this_property": ["HSE06 single point with band energies (62 atoms, 12 k-points, bands at 7 k-points, spin-polarised): 53 s on 32 vCPUs (AMD EPYC)."]}}